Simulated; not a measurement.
{"formula": "MgCdS2", "space_group": "C2/m", "property": "Bader charges", "method": {"name": "r²SCAN, with Bader's analysis of the density", "program": "our DFT code", "known_error": "In our tests on over 100 crystals, our DFT code's and VASP's mean charges of an element differed by 0.01 e in the median, and by about 0.3 e at most, in perchlorates, where our DFT code's match a calculation with all the electrons."}, "notes": ["Sites are numbered by element in the order of the structure's list, and are given only where an element's atoms differ by 0.05 e or more.", "A Bader charge is not an oxidation state: in a salt it's usually smaller, and in an alloy it also counts how the atoms share the space.", "Our own script averages the atoms' charges, and gives any maximum of the density on a bond between two like atoms of a non-metal or metalloid to those atoms.", "The remaining notes are on the crystal's structure and ground state.", "The gap in r²SCAN is typically 20 to 30% too narrow, by our tests."], "caution": "The crystal's structure or ground state is in some doubt; see the notes after the results.", "structure": {"cell": {"a": 12.523, "b": 3.773, "c": 6.55, "beta": 100.03}, "sites": [["Mg", "4i", 0.1222, 0, 0.3748], ["Cd", "4i", 0.3718, 0, 0.1247], ["S", "2a", 0, 0, 0], ["S", "2d", 0, 0.5, 0.5], ["S", "4i", 0.254, 0, 0.7371]], "relaxed_in": "r²SCAN", "starting_structure": "a calculated one from the Alexandria database"}, "values": {"mean_charges_e": {"Mg": 1.71, "Cd": 1.03, "S": -1.37}, "charges_of_unlike_sites_e": {"S1": -1.25, "S2": -1.48, "S3": -1.37}, "mean_basin_volumes_Å3": {"Mg": 5.9, "Cd": 15.9, "S": 27.2}}, "ground_state": {"method": "r²SCAN", "program": "our DFT code", "energy_above_hull_meV_per_atom": 61, "magnetic_order": "none"}, "notes_on_the_results": {"notes": ["The remaining notes are on the crystal's structure and ground state.", "Another structure of this formula, one built by analogy in space group P-4m2, lies 43 meV per atom below the crystal."]}, "run_times": {"this_property": ["Our DFT code, r²SCAN single point with Bader charges (8 atoms, 270 k-points): 24 s on 4 vCPUs (Intel Xeon)."]}}